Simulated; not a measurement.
{"formula": "Ti3Pt", "space_group": "Pm-3n", "property": "phonon-limited electrical resistivity", "method": {"name": "An attempt at harmonic phonons and their coupling to the electrons by linear response in r²SCAN, without spin–orbit coupling, and then at the Boltzmann equation, whose result our own script scales to the converged plasma energy", "program": "dft", "known_error": "In our tests it gave 0.35 to 1.6 times the measured resistivities of 37 compounds, and typically 0.85 times."}, "notes": ["Spin fluctuations are left out, and if they are strong here they would add to the resistivity. Spin–orbit coupling is left out, which may matter with Pt."], "caution": "Some of these results are doubtful; see the notes after them.", "structure": {"cell": {"a": 5.034}, "sites": [["Ti", "6c", 0.25, 0, 0.5], ["Pt", "2a", 0, 0, 0]], "relaxed_in": "r²SCAN", "starting_structure": "a measured one from the Crystallography Open Database"}, "values": {"resistivity_300K_microohm_cm": null}, "ground_state": {"method": "r²SCAN", "program": "dft", "energy_above_hull_meV_per_atom": 0, "magnetic_order": "ferrimagnetic", "kind_of_order_is_decided_in_this_method": false}, "notes_on_the_results": {"notes": ["No value is given. The ground state has moments, which a run in PBEsol didn't keep, and this calculation is of the crystal without them.", "The run's numbers follow all the same. They may be far off.", "The DFT code relaxed the crystal again in r²SCAN, where its volume is 0.7% smaller. Linear response gave its harmonic phonons and their coupling to the electrons, on a mesh that stands for a supercell 15 Å wide. The electrons' smearing of 0.4 eV, with which the phonons were calculated, can hide a weak charge-density wave. For the sums over the Fermi surface, the phonons and their coupling were interpolated onto a much denser mesh.", "By the Boltzmann equation, phonons give a perfect crystal 92.6 μΩ cm at 300 K.", "Carriers, in r²SCAN: a plasma energy of 3.13 eV, 1.16 states per eV per atom at the Fermi level, and a root mean square speed of 0.23 × 10⁶ m/s.", "Scattering: λ = 0.79, and λ_tr = 0.80 with each collision counted by how much it turns the current. Half of λ_tr comes from phonons under 18.2 meV. The lifetime, by Drude's formula, is 5.41 fs.", "In μΩ cm, the resistivity is 1207 λ_tr over the square of the plasma energy in eV, times 0.95 for how fully 300 K excites the phonons, and times 0.99 for the rest: the current favours the states that scatter least, and the bands change within kT of the Fermi level. With only the temperature and the phonons' excitation changed, as in Ziman's formula, it rises by 0.368% per K at 300 K, and falls to 13 μΩ cm at 77 K, where that formula errs high. Half of the resistivity at 77 K comes from phonons under 15.3 meV.", "The mean free path, weighted by the current, is 1.50 nm. That is so short that a real crystal's resistivity would begin to saturate, below this value. A square wire 8 nm wide along an edge of the cubic cell would have 105 μΩ cm, if its walls scatter every electron diffusely. Wires in other directions may differ: in our two tests on cubic metals, they gave up to 7% more in NiAl, and about twice as much in ReO₃.", "By Drude's formula, the resistivity is scaled from the plasma energy on the Fermi surface's mesh to the converged one. The mean free path isn't scaled, and its change with the mesh isn't given. With an eighth of the points on the mesh for the Fermi surface, the resistivity comes out 4% higher, and the wire's differs by 8%. The full mesh's density of states is within 3% of the converged one. The phonons' own mesh wasn't refined. The phonons were calculated directly at none of the wavevectors that would double the primitive cell, so an instability there could be missed.", "The remaining notes are on the crystal's structure and ground state.", "The magnetic order is undecided, since the lowest states are too close to rank with confidence. DFT often gives a metal weak moments that the real one lacks, so this one's may not be real."]}, "run_times": {"this_property": ["r²SCAN single point, 2 runs (8 atoms): 6 s (5×5×5 k-mesh) and 9 s (686 k-points) on 4 vCPUs (AMD EPYC).", "r²SCAN relaxation (8 atoms, 500 k-points, 5 steps): 11 s on 4 vCPUs (AMD EPYC).", "r²SCAN DFPT electron–phonon coupling with its ground state, Boltzmann resistivity and Eliashberg equations (8 atoms, 6×6×6 k-mesh, 3×3×3 q-mesh, 16×16×16 fine k- and q-mesh): 30 min on 60 vCPUs (Intel Xeon).", "Together these used 30 vCPU-hours."]}}